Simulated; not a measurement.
{"formula": "Sr2NiPt3Sn4", "space_group": "P-4m2", "property": "Bader charges", "method": {"name": "r²SCAN, with Bader's analysis of the density", "program": "our DFT code", "known_error": "In our tests on over 100 crystals, our DFT code's and VASP's mean charges of an element differed by 0.01 e in the median, and by about 0.3 e at most, in perchlorates, where our DFT code's match a calculation with all the electrons."}, "notes": ["Sites are numbered by element in the order of the structure's list, and are given only where an element's atoms differ by 0.05 e or more.", "A Bader charge is not an oxidation state: in a salt it's usually smaller, and in an alloy it also counts how the atoms share the space.", "Our own script averages the atoms' charges, and gives any maximum of the density on a bond between two like atoms of a non-metal or metalloid to those atoms.", "Electrons between the atoms, as in an electride, count as an atom's unless the density has a maximum there.", "The values leave out spin–orbit coupling."], "values": {"mean_charges_e": {"Sr": 1.44, "Ni": -0.36, "Pt": -1.37, "Sn": 0.4}, "charges_of_unlike_sites_e": {"Pt1": -1.22, "Pt2": -1.45, "Sn1": 0.52, "Sn2": 0.52, "Sn3": 0.28}, "mean_basin_volumes_Å3": {"Sr": 19.1, "Ni": 17.9, "Pt": 27.7, "Sn": 21.9}}, "structure": {"cell": {"a": 4.61, "c": 10.677}, "sites": [["Sr", "2g", 0, 0.5, 0.2427], ["Ni", "1a", 0, 0, 0], ["Pt", "1b", 0.5, 0.5, 0], ["Pt", "2g", 0, 0.5, 0.631], ["Sn", "1c", 0.5, 0.5, 0.5], ["Sn", "1d", 0, 0, 0.5], ["Sn", "2g", 0, 0.5, 0.8815]], "relaxed_in": "r²SCAN", "starting_structure": "a calculated one from the Alexandria database"}, "ground_state": {"method": "r²SCAN", "program": "our DFT code", "energy_above_hull_meV_per_atom": 20, "magnetic_order": "none"}, "run_times": {"this_property": ["Our DFT code, r²SCAN single point with Bader charges (10 atoms, 384 k-points): 49 s on 4 vCPUs (AMD EPYC)."]}}